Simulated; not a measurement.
{"formula": "Rb2MgNp3O12", "space_group": "R-3m", "property": "magnetic ground state among collinear orders", "method": {"name": "r²SCAN", "program": "dft", "known_error": "On compounds of Ce, Yb and the actinides in our tests, it told rightly whether a magnet has a net moment or is an antiferromagnet in 29 of 41, and gave moments to 30 of 43 that have no magnetic order."}, "notes": ["The moments are spins alone, and a site's is that within a sphere whose radius is about 0.4 of its atom's shortest bond.", "A label such as O1 counts that element's sites, in the structure's order.", "The values with spin–orbit coupling rest on a further run, with no atom moved and the spins started along c. All the others leave it out. A small change in an actinide's spin doesn't show that the coupling matters little.", "A partly filled 5f shell has several states in r²SCAN, and a calculation can end in one that is up to 0.1 eV per atom above the lowest, with another gap and another ranking of the magnetic orders.", "The moments on neptunium are the spins alone, without the orbital moment, which opposes the spin and is usually as large or larger. The real moments on neptunium, and their order, may be quite different, or they may vanish.", "r²SCAN puts the filled 5f levels of neptunium too high and the empty ones too low, so the real gap may be much wider than r²SCAN's, as it was by 1.5 to 2 eV in our tests of three dioxides.", "The ground state's two gaps alone don't show whether spin–orbit coupling has inverted the bands.", "With spin–orbit coupling a gap in r²SCAN is usually too narrow, unless the bands are inverted, so it needn't be nearer the real one than the gap without."], "caution": "Some of these results are doubtful; see the notes after them.", "structure": {"cell": {"a": 7.87, "c": 17.439}, "sites": [["Rb", "6c", 0, 0, 0.3738], ["Mg", "3a", 0, 0, 0], ["Np", "9d", 0.5, 0, 0.5], ["O", "18h", 0.126, 0.874, 0.9349], ["O", "18h", 0.1293, 0.8707, 0.1934]], "relaxed_in": "r²SCAN", "starting_structure": "a calculated one from the Alexandria database"}, "values": {"magnetic_order": "ferromagnetic", "kind_of_order_is_decided_in_this_method": false, "net_moment_μB_per_formula_unit": 1.0, "magnetisation_T": 0.037, "site_moments_μB": {"Np": [0.87, -0.01], "O1": [0.0, -0.04]}, "with_spin_orbit": {"sizes_of_spin_moments_μB": {"Np": {"from": 0.0, "to": 0.81}}, "net_spin_moment_μB_per_formula_unit": 0.95}, "without_it_on_the_same_k_points": {"sizes_of_spin_moments_μB": {"Np": {"from": 0.01, "to": 0.87}}, "net_spin_moment_μB_per_formula_unit": 1.0}, "list_of_orders": [{"order": "spins opposed in none of the Np–Np pairs at 3.93 Å, all at 6.24 Å and all at 7.37 Å", "energy_meV_per_magnetic_atom": -4.8}, {"order": "parallel spins", "energy_meV_per_magnetic_atom": 0}, {"order": "spins opposed in all of the Np–Np pairs at 3.93 Å, none at 6.24 Å and 2/3 at 7.37 Å", "energy_meV_per_magnetic_atom": 4.2}, {"order": "parallel spins with other moments on Np", "energy_meV_per_magnetic_atom": 10.7}]}, "ground_state": {"method": "r²SCAN", "program": "dft", "energy_above_hull_meV_per_atom": 44}, "notes_on_the_results": {"notes": ["By their coarse meshes of k-points, the list's energies can be several meV off.", "The magnetic order is undecided, since the lowest states are too close to rank with confidence. One of them has opposed spins and no net moment, and the values are for another.", "This is the lowest state found from six collinear starts. The list's distances and energies, per magnetic atom, are from rougher runs with fewer k-points, on the structure relaxed from parallel spins. With the two compared states relaxed and with the full k-points, the best other state (spins opposed in all of the pairs at 7.37 Å) lies within 0.1 meV per magnetic atom of it. The list leaves out the state without moments, which lies at +224. The atoms that count as magnetic here are 1/3 of the Np.", "In its magnetic order, a distortion strains the crystal by up to 0.8% and shifts atoms by up to 0.10 Å, which is averaged out in the structure that is given. Before that averaging, 2/3 of Np has 6 O (2 at 1.86, 2 at 2.06 and 2 at 2.12 Å) and 1/3 has 6 O (2 at 1.86 and 4 at 2.18 Å)."]}}